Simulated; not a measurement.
{"formula": "Ba2CeNbO6", "space_group": "I4/m", "property": "band gap", "method": {"name": "HSE06, without phonons or spin–orbit coupling", "program": "dft", "known_error": "We have no test on such magnets, and in our tests on 44 magnetic insulators of 3d metals HSE06 missed the measured gap by 0.7 eV on average."}, "notes": ["Coordinates of k are in the reciprocal axes of the conventional cell.", "The remaining notes are on the crystal's structure and ground state.", "r²SCAN+U can choose the wrong magnetic order, or give one to a crystal that really has none."], "caution": "The crystal's structure or ground state is in some doubt; see the notes after the results.", "structure": {"cell": {"a": 6.054, "c": 8.714}, "sites": [["Ba", "4d", 0, 0.5, 0.25], ["Ce", "2a", 0, 0, 0], ["Nb", "2b", 0, 0, 0.5], ["O", "4e", 0, 0, 0.2699], ["O", "8h", 0.2226, 0.3201, 0]], "relaxed_in": "r²SCAN+U (U = 1 eV on Ce)", "starting_structure": "a guess, made by putting other elements into another crystal's structure, and relaxing or resizing it with learned potentials"}, "values": {"band_gap_eV": 2.0, "gap_type": "direct", "valence_top_at": "zone-boundary point k = (0.5, 0.5, 0)", "conduction_bottom_at": "zone-boundary point k = (0.5, 0.5, 0)", "least_direct_gap_eV": 2.0, "sizes_of_the_largest_moments_within_atomic_spheres_μB": {"Ce": 0.93}}, "ground_state": {"method": "r²SCAN+U", "program": "dft", "energy_above_hull_meV_per_atom": 0, "band_gap_eV": 0.49, "magnetic_order": "ferromagnetic", "kind_of_order_is_decided_in_this_method": false}, "notes_on_the_results": {"notes": ["Both edges belong to the majority spin.", "The valence bands are as high at the zone-boundary point k = (0.5, 0.5, 0.5), to within 0.01 eV.", "The remaining notes are on the crystal's structure and ground state.", "The magnetic order is undecided, since the lowest states are too close to rank with confidence."]}, "run_times": {"this_property": ["HSE06 single point with band energies (10 atoms, 4×4×4 k-mesh, bands at 2 k-points, spin-polarised): 3.2 min on 16 vCPUs (Intel Xeon)."]}}